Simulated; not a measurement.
{"material": "P4₂/mnm CoGa₃(001) on Pm-3m Ti₃InN(100)", "family": "joints between two conductors", "design": {"substrate": "Ti3InN", "film": "CoGa3", "fit": 1}, "method": "One abrupt interface between two stoichiometric slabs in vacuum, at 0 K, with the film strained to the substrate. Indices are on the axes of each space group's standard setting. Each crystal was relaxed beforehand in r²SCAN+rVV10 in VASP. The learned potential PET-MAD ranked its faces and endings, and with D3 chose the arrangement, and but for magnetic metals and some other magnets set the film's thinning and inner displacements and each slab's far face, which DFT holds as they are. r²SCAN+rVV10 in our DFT code (PAW, 480 eV, dipole correction) relaxed up to 6 Å on each side of the interface, and the same atoms of each slab alone, for up to three pairs of endings. The values are those of the pair with the highest work of separation less the cost of its two cuts, which is the potential's less what the bare slabs gain in DFT.", "check_against_measurements": {"summary": "The works were compared with published values for 30 pairs. The 6 pairs of solid elements, whose values rest on estimated surface energies, were 0.27 J/m² off (root mean square), but the 24 of a metal on a carbide, nitride or boride, mostly measured as liquid drops and then raised by 28% (the median by which the solid metals' calculated surface energies exceed their liquids' measured surface tensions), were 1.3 J/m² too high on average, and their differences hardly beat predicting none (1.15 against 1.26 J/m²). The work functions of 41 faces, nearly all of elements, were 0.31 eV off, and 0.11 eV too low on average. Works between other compounds, and the distance, are unchecked. About a fifth of the library was added after this comparison: most of its magnets, ordered alloys and semimetals, every crystal of over 24 atoms, and those with Pr, Nd or a noble gas.", "properties": {"work of separation": {"bar": "missed, with an error in a change of 1.18 J/m², against a bar of 0.45 and 1.44 for predicting no change", "least_change_taken_as_resolved": "1.45 J/m²"}, "contact potential": {"bar": "missed, with an error in a change of 0.41 eV, against a bar of 0.30 and 0.82 for predicting no change", "least_change_taken_as_resolved": "0.45 eV"}}}, "warnings": ["Nothing tests how far the two crystals would react in time, or whether this interface could be grown. Other faces, endings or oxygen contents can give very different values."], "substrate": {"formula": "Ti3InN", "space_group": "Pm-3m", "lattice_lengths_A": [4.179, 4.179, 4.179], "face": "(100)", "cells_in_the_ending": 1, "outer_planes_before_relaxing": "Ti₂N, TiIn at 2.1 Å", "on_the_relaxed_bare_face": "each element's outermost atom lies at a depth of 0.0 Å for N, 0.3 Å for Ti and 2.2 Å for In", "bare_work_function_eV": 3.65}, "film": {"formula": "CoGa3", "space_group": "P4_2/mnm", "lattice_lengths_A": [6.161, 6.161, 6.355], "face": "(001)", "cells_in_the_ending": 1, "outer_planes_before_relaxing": "Co₂Ga₂, Ga₄ at 1.6 Å", "on_the_relaxed_bare_face": "each element's outermost atom lies at a depth of 0.0 Å for Ga and 0.5 Å for Co", "note": "The lattice lengths are the unstrained crystal's, and the bare levels the strained film's.", "bare_work_function_eV": 4.75}, "fit": "1 cell of CoGa₃(001) on 2 of Ti₃InN(100), with [010] along [011], in 34.9 Å² and 62 atoms; the film is strained by −4.1% and −4.1% in the plane and +5.0% along its normal", "values": {"work_of_separation_J_per_m2": 3.33, "shortest_distance_across_A": 2.28, "contact_potential_eV": 1.1}, "standard_errors": {}, "definitions": {"work_of_separation_J_per_m2": "The energy to part the interface into two relaxed slabs, with the film still strained.", "shortest_distance_across_A": "The shortest distance between an atom of the substrate and one of the film.", "contact_potential_eV": "The film's work function less the substrate's, on the bare faces that join."}, "search": ["the learned potential PET-MAD, with D3's dispersion, relaxed 48 placings of 6 pairs of endings, and has a work of separation of 3.63 J/m² for this one", "Ti₃InN ends, before relaxing and in one cell of its face, in Ti₂N, TiIn at 2.1 Å", "CoGa₃ ends, before relaxing and in one cell of its face, in Co₂Ga₂, Ga₄ at 1.6 Å"], "other_endings": ["in the same DFT with CoGa₃ ending in Ga₂, Co₂Ga₂ at 1.6 Å (the cut goes through a plane of Ga₄, and leaves it partly filled, with Ga₂), which ranks 0.15 J/m² behind: contact potential +0.62 eV and work of separation 3.04 J/m², with a bare work function of 4.26 eV for CoGa₃ and Ga–Ti nearest across (its joined cell's furthest atom, of Ga, moved 1.29 Å; less sure, for a rearranged joined cell)", "in the same DFT with CoGa₃ ending in Ga₄, Co₂Ga₂ at 1.6 Å, which ranks 0.39 J/m² behind: contact potential +1.06 eV and work of separation 2.81 J/m², with a bare work function of 4.70 eV for CoGa₃ and Ga–Ti nearest across (its joined cell's furthest atom, of Ti, moved 0.55 Å)"], "bonding": "shortest distance across 2.28 Å (Co–N, the film's atom first); contacts within 1.17 times their covalent radii and 0.7 Å of both atoms' shortest: Co–N 5.7 per nm² at 2.28–2.29 Å, Co–Ti 5.7 per nm² at 2.28 Å, Ga–Ti 22.9 per nm² at 2.65–2.73 Å", "structure": {"cell_A": [[4.179, 4.179, 0.0], [-4.179, 4.179, 0.0], [0.0, 0.0, 38.4]], "symbols": "Ti In Ti Ti N Ti In Ti Ti N Ti In Ti Ti N Ti In Ti Ti N Ti In Ti Ti N Ti In Ti Ti N Ga Ga Ga Ga Co Co Ga Ga Ga Ga Ga Ga Co Co Ga Ga Ga Ga Ga Ga Co Co Ga Ga Ga Ga Ga Ga Co Co Ga Ga", "substrate_atoms": 30, "positions_from_the_learned_potential_A": [[2.09, 2.09, 7.12], [-0.0, 8.35, 6.93], [-0.0, 2.09, 9.05], [-2.09, 4.18, 9.05], [2.09, 2.09, 9.17], [-2.09, 6.27, 11.21], [0.0, 0.0, 11.2], [-0.01, 2.09, 13.28], [-2.08, 4.18, 13.26], [2.08, 2.09, 13.26], [-2.08, 6.27, 15.3], [0.0, 8.35, 15.37], [0.09, 2.08, 17.47], [-2.13, 4.15, 17.64], [-2.07, 6.27, 17.31], [2.09, 6.27, 7.12], [-0.0, 4.18, 6.93], [-0.0, 6.27, 9.05], [2.09, 4.18, 9.05], [2.09, 6.27, 9.17], [-2.09, 2.09, 11.21], [0.0, 4.18, 11.2], [-0.0, 6.27, 13.27], [2.09, 4.18, 13.26], [2.08, 6.27, 13.3], [2.09, 6.27, 15.35], [0.0, 4.19, 15.37], [-0.06, 6.27, 17.62], [2.04, 4.21, 17.63], [-2.05, 2.09, 17.43], [2.1, 4.77, 31.47], [-2.71, 2.94, 30.8], [-1.22, 6.44, 31.28], [0.18, 2.01, 30.97], [-2.52, 4.94, 29.54], [1.61, 3.34, 29.42], [-0.34, 4.38, 29.94], [3.71, 4.16, 29.36], [0.27, 2.16, 27.92], [-1.23, 6.17, 27.91], [-2.5, 3.41, 27.76], [1.57, 4.96, 27.76], [0.34, 6.27, 26.15], [-1.27, 2.09, 26.15], [-0.47, 4.18, 26.15], [3.72, 4.18, 26.15], [1.62, 4.95, 24.55], [-2.56, 3.38, 24.53], [-1.25, 6.27, 24.43], [0.29, 2.09, 24.41], [-2.56, 4.99, 22.83], [1.61, 3.36, 22.83], [-0.44, 4.25, 22.77], [3.74, 4.1, 22.77], [0.21, 2.09, 21.2], [-1.34, 6.26, 21.16], [-2.4, 3.55, 20.98], [1.79, 4.8, 20.98], [0.42, 6.27, 19.77], [-1.36, 2.09, 19.36], [-0.08, 4.06, 19.26], [-0.09, 0.12, 19.26]], "relaxed_positions_A": [[2.09, 2.09, 7.12], [-0.0, 8.35, 6.93], [-0.0, 2.09, 9.05], [-2.09, 4.18, 9.05], [2.09, 2.09, 9.17], [-2.09, 6.27, 11.21], [0.0, 0.0, 11.2], [-0.0, 2.09, 13.31], [-2.08, 4.17, 13.29], [2.09, 2.09, 13.26], [-2.08, 6.27, 15.33], [0.01, 8.36, 15.42], [0.13, 2.09, 17.54], [-2.07, 4.11, 17.64], [-2.07, 6.27, 17.39], [2.09, 6.27, 7.12], [-0.0, 4.18, 6.93], [-0.0, 6.27, 9.05], [2.09, 4.18, 9.05], [2.09, 6.27, 9.17], [-2.09, 2.09, 11.21], [0.0, 4.18, 11.2], [0.01, 6.27, 13.31], [2.09, 4.19, 13.29], [2.09, 6.27, 13.3], [2.11, 6.27, 15.42], [0.01, 4.18, 15.42], [-0.09, 6.27, 17.53], [2.11, 4.26, 17.64], [-2.07, 2.09, 17.63], [2.59, 4.75, 31.49], [-2.22, 2.92, 30.82], [-0.73, 6.42, 31.29], [0.67, 2.0, 30.98], [-2.03, 4.92, 29.55], [2.11, 3.32, 29.43], [0.16, 4.36, 29.96], [4.2, 4.14, 29.37], [0.76, 2.14, 27.94], [-0.74, 6.15, 27.93], [-2.01, 3.39, 27.77], [2.06, 4.94, 27.78], [0.83, 6.25, 26.16], [-0.78, 2.07, 26.17], [0.02, 4.16, 26.16], [4.21, 4.16, 26.16], [2.12, 4.9, 24.58], [-2.06, 3.38, 24.55], [-0.74, 6.27, 24.42], [0.78, 2.09, 24.42], [-2.06, 4.99, 22.84], [2.11, 3.35, 22.81], [0.03, 4.19, 22.8], [4.19, 4.19, 22.79], [0.78, 2.09, 21.18], [-0.72, 6.26, 21.19], [-2.07, 3.55, 21.0], [2.11, 4.81, 20.99], [0.92, 6.27, 19.57], [-0.87, 2.09, 19.58], [0.02, 4.18, 19.28], [0.03, 0.0, 19.28]], "largest_force_eV_per_A": 0.071}, "run_times": ["structure search with the learned potential PET-MAD and D3 (62 atoms): 200 s on 16 vCPUs (AMD EPYC).", "r²SCAN+rVV10 relaxation of a slab in our DFT code, 7 runs (30 to 62 atoms): 22 to 351 s each on 16 vCPUs (AMD EPYC).", "r²SCAN+rVV10 single point of a slab in our DFT code, 7 runs (30 to 62 atoms): 26 to 181 s each on 16 vCPUs (AMD EPYC)."]}